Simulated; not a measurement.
{"formula": "C12H6N2O4Pb", "space_group": "Pmn2_1", "property": "Bader charges", "method": {"name": "r²SCAN+rVV10, with Bader's analysis of the density", "program": "our DFT code", "known_error": "In our tests on over 100 crystals, our DFT code's and VASP's mean charges of an element differed by 0.01 e in the median, and by about 0.3 e at most, in perchlorates, where our DFT code's match a calculation with all the electrons."}, "notes": ["Sites are numbered by element in the order of the structure's list, and are given only where an element's atoms differ by 0.05 e or more.", "A Bader charge is not an oxidation state: in a salt it's usually smaller, and in an alloy it also counts how the atoms share the space.", "Our own script averages the atoms' charges, and gives any maximum of the density on a bond between two like atoms of a non-metal or metalloid to those atoms.", "The values leave out spin–orbit coupling.", "The remaining notes are on the crystal's structure and ground state.", "The gap in r²SCAN+rVV10 is typically 20 to 30% too narrow, by our tests."], "caution": "The crystal's structure or ground state is in some doubt; see the notes after the results.", "values": {"mean_charges_e": {"Pb": 1.47, "C": 0.47, "O": -1.26, "N": -1.32, "H": 0.1}, "charges_of_unlike_sites_e": {"C1": 0.53, "C2": 0.01, "C3": 1.72, "C4": 0.57, "C5": -0.01, "C6": -0.02}, "mean_basin_volumes_Å3": {"Pb": 22.8, "C": 8.8, "O": 16.6, "N": 13.9, "H": 5.4}}, "structure": {"cell": {"a": 14.695, "b": 3.862, "c": 9.051}, "sites": [["Pb", "2a", 0, 0.3403, -0.0239], ["C", "4b", 0.0501, 0.1659, 0.3469], ["C", "4b", 0.0999, 1.03, 0.4644], ["C", "4b", 0.164, 0.6849, 0.8513], ["C", "4b", 0.181, 0.3622, 0.2344], ["C", "4b", 0.1933, 0.0681, 0.4646], ["C", "4b", 0.2358, 0.2419, 0.3492], ["O", "4b", 0.1196, 0.805, 0.9626], ["O", "4b", 0.1298, 0.501, 0.7532], ["N", "4b", 0.0912, 0.3227, 0.2318], ["H", "4b", 0.0676, 0.9009, 0.5565], ["H", "4b", 0.2108, 0.5017, 0.1426], ["H", "4b", 0.2332, -0.0284, 0.5559]], "relaxed_in": "r²SCAN+rVV10", "starting_structure": "a measured one from the Crystallography Open Database"}, "ground_state": {"method": "r²SCAN+rVV10", "program": "our DFT code", "energy_above_hull_meV_per_atom": 209, "magnetic_order": "none"}, "notes_on_the_results": {"notes": ["The remaining notes are on the crystal's structure and ground state.", "The crystal's relaxation moved far from the starting structure.", "Its volume ends 12% smaller and its cell's c ends 11% shorter than in the measured structure from which it began, which is beyond the usual error."]}, "run_times": {"this_property": ["Our DFT code, r²SCAN+rVV10 single point with Bader charges (50 atoms, 84 k-points): 43 s on 16 vCPUs (AMD EPYC)."]}}